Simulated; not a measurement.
{"formula": "YPd5Sn2", "space_group": "Immm", "property": "Mössbauer parameters", "of": {"nucleus": "119Sn"}, "method": {"name": "r²SCAN", "program": "dft", "known_error": "In our tests its isomer shifts missed 27 measured ones by 0.12 mm/s on average, and its splittings were typically a quarter off, and too large for tin(II)."}, "notes": ["The parameters are for atoms at rest. Velocities are for the γ ray of 23.87 keV. The splitting has the sign of eQVzz, for the excited level's tabulated quadrupole moment Q of −132 mb (Stone, IAEA, INDC(NDS)-0833, 2021).", "The isomer shift is against CaSnO₃ or SnO₂, from the density at the nucleus by a straight line that is fitted to the measured shifts of 27 sites. How well it ranks similar crystals hasn't been tested.", "Spin–orbit coupling is left out, which can move the gradients at and beside Sn. In our tests it moved some heavy elements' by next to nothing, and Bi's in Bi₂Se₃ by over half."], "caution": "The crystal's structure or ground state is in some doubt; see the notes after the results.", "values": {"sites": {"Sn": {"isomer_shift_mm_per_s": 1.81, "quadrupole_splitting_mm_per_s": 1.91, "Vzz_1e21_V_per_m2": -23.1, "asymmetry": 0.03, "Vzz_axis": "along c (towards a neighbouring Pd)"}}}, "structure": {"cell": {"a": 4.203, "b": 5.697, "c": 12.644}, "sites": [["Y", "2a", 0, 0, 0], ["Pd", "2d", 0.5, 0, 0.5], ["Pd", "8l", 0, 0.2412, 0.3859], ["Sn", "4j", 0.5, 0, 0.2867]], "relaxed_in": "r²SCAN", "starting_structure": "a guess, made by putting other elements into a known structure and scaling its cell"}, "ground_state": {"method": "r²SCAN", "program": "dft", "energy_above_hull_meV_per_atom": 54, "magnetic_order": "none"}, "notes_on_the_results": {"notes": ["By Löwdin's projections, Sn's valence shell holds 1.44 s and 2.61 p electrons, of which the p orbital along the axis of Vzz holds 1.05 electrons, and the two across it 0.78 each on average. These counts move charge from anions to cations, so they compare only between sites with like neighbours, and to about 0.03 electron. In our tests such counts followed large changes of a gradient, but not always those of about 10%. In a few test crystals an s electron was worth about +3.6 mm/s of shift, and a p electron −0.4.", "The remaining notes are on the crystal's structure and ground state.", "The crystal's relaxation moved far from the starting structure."]}, "run_times": {"this_property": ["r²SCAN single point with electric field gradients, 2 runs (8 atoms): 13 s (1,280 k-points) and 17 s (2,560 k-points) on 16 vCPUs (AMD EPYC).", "r²SCAN single point (8 atoms, 576 k-points): 30 s on 4 vCPUs (AMD EPYC).", "Together these used 10 vCPU-minutes."]}}